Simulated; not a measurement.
{"formula": "KLiHfTe3", "space_group": "P2_1/m", "property": "orbital make-up of the electronic states", "method": {"name": "r²SCAN+rVV10, with Löwdin's projections of the states", "program": "our DFT code", "known_error": "In our tests on 61 crystals, our DFT code and VASP agreed within 0.05 eV on a centre and 1 point on a share nine times in ten, but another choice of orbitals often changes a share by 10 to 60% of itself, and typically moves a centre by 0.1 eV, or by 0.3 for an early metal's d and 0.7 for a metal's p."}, "notes": ["Our DFT code projects the states on free atoms' orbitals, made orthogonal by Löwdin's method, and our own script averages over energy, so counts and shares are approximate.", "A shell's centre is the mean energy of the middle 80% of its filled states, over all its element's atoms, and its marks are the means around their 10% and 90% points. Its count includes its share of the bonds, so a formally empty shell has one too.", "Energies are from the valence-band top, and states are counted down to −17 eV. A shell may have gaps between its marks, so its centre is a mean and needn't be a level. Weight in a distant band can pull a mark far out, and the centre too.", "The shares of the highest filled and the lowest empty state are means over any states that are degenerate with them. Those within 0.3 eV can differ, since a flatter band nearby can outweigh that state.", "The rest of the states lies in shells that aren't named, such as most elements' outer s, or in no orbital, as between the atoms. Most metals' empty p shells aren't projected on, so their neighbours' counts and shares take in part of that weight.", "These states are calculated without spin–orbit coupling, which would split Hf 5d and Te 5p.", "The remaining notes are on the crystal's structure and ground state.", "Without spin–orbit coupling, a narrow gap in r²SCAN+rVV10 of a compound of Sb, Te, Hg or Tl can be too wide as well as too narrow.", "With spin–orbit coupling a gap in r²SCAN+rVV10 is usually too narrow, so it needn't be nearer the real one than the gap without."], "structure": {"cell": {"a": 9.139, "b": 4.22, "c": 10.145, "beta": 108.16}, "sites": [["K", "2e", 0.2203, 0.25, 0.2653], ["Li", "2e", 0.0768, 0.25, 0.6003], ["Hf", "2e", 0.6828, 0.25, 0.1595], ["Te", "2e", 0.1144, 0.25, 0.8754], ["Te", "2e", 0.5442, 0.25, 0.8535], ["Te", "2e", 0.7624, 0.25, 0.4496]], "relaxed_in": "r²SCAN+rVV10", "starting_structure": "a calculated one from the Alexandria database"}, "values": {"filled_shells": {"K 3p": {"electrons_per_atom": 6.0, "centre_eV": -14.17, "lower_mark_eV": -14.2, "upper_mark_eV": -14.1}, "Hf 5d": {"electrons_per_atom": 2.7, "centre_eV": null, "lower_mark_eV": null, "upper_mark_eV": -1.3}, "Te 5s": {"electrons_per_atom": 1.8, "centre_eV": -10.6, "lower_mark_eV": -11.2, "upper_mark_eV": -9.0}, "Te 5p": {"electrons_per_atom": 4.8, "centre_eV": -2.13, "lower_mark_eV": -3.7, "upper_mark_eV": -0.8}}, "shares_within_0.3_eV_of_the_valence_band_top_percent": {"Te 5p": 92, "Hf 5d": 5, "the rest": 3}, "shares_within_0.3_eV_of_the_conduction_band_bottom_percent": {"Hf 5d": 77, "Te 5p": 11, "Te 5s": 1, "the rest": 10}, "shares_of_the_highest_filled_state_percent": {"Te 5p": 94, "Hf 5d": 5, "the rest": 1}, "shares_of_the_lowest_empty_state_percent": {"Hf 5d": 76, "Te 5p": 9, "Te 5s": 1, "the rest": 14}}, "ground_state": {"method": "r²SCAN+rVV10", "program": "our DFT code", "energy_above_hull_meV_per_atom": 1, "magnetic_order": "none"}, "notes_on_the_results": {"notes": ["Part of Hf 5d lies far down, among the s bands, which pull its lower mark down to −8.2 eV, and can pull its centre too, which comes out at −2.83 eV, so neither is given as a value.", "The highest energy at which K 3p holds most of the states is −14.12 eV, and the next band begins 0.90 eV above that."]}, "run_times": {"this_property": ["Our DFT code, r²SCAN+rVV10 single point with density of states (12 atoms, 84 k-points, 546-point k-mesh for the density of states): 75 s on 16 vCPUs (Intel Xeon)."]}}